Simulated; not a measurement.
{"formula": "FeRu4ZnGa2", "space_group": "P4/mmm", "property": "Mössbauer parameters", "of": {"nucleus": "99Ru"}, "method": {"name": "r²SCAN", "program": "dft", "known_error": "In our tests its isomer shifts missed 11 measured ones by 0.06 mm/s on average, of a range of 1.9."}, "notes": ["The parameters are for atoms at rest. Velocities are for the γ ray of 89.4 keV. The coupling is eQVzz, for the excited level's tabulated quadrupole moment Q of +231 mb (Stone, IAEA, INDC(NDS)-0833, 2021).", "The hyperfine field rests on the calculated magnetic order, leaves out its orbital and dipolar parts, which can be as large, and isn't given as a value. In our tests on two oxides, with parallel spins, it was 0.9 and 2.9 times the measured one.", "The isomer shift is against Ru metal, from the density at the nucleus by a straight line that is fitted to the measured shifts of 11 sites. Four of those are complex ions, which we calculated in salts of our own choice. We haven't compared this nucleus's calculated couplings with measured ones.", "The gradients are those of the magnetic state, whose order, uneven filling of the orbitals or slight distortion can give a site a gradient or an asymmetry that the structure's symmetry forbids.", "A range runs over a site's atoms, which the magnetic state makes differ.", "The remaining notes are on the crystal's structure and ground state.", "r²SCAN puts the magnetic metals Cr, Fe and Co too low in energy beside many of their compounds, so one that has been made can seem unstable, most of all where that element is among its competing phases.", "r²SCAN can give a metal moments that are too large, or that the real one lacks, and can choose the wrong order."], "caution": "Some of these results are doubtful; see the notes after them.", "structure": {"cell": {"a": 4.21, "c": 5.988}, "sites": [["Fe", "1a", 0, 0, 0], ["Ru", "4i", 0, 0.5, 0.2461], ["Zn", "1d", 0.5, 0.5, 0.5], ["Ga", "1b", 0, 0, 0.5], ["Ga", "1c", 0.5, 0.5, 0]], "relaxed_in": "r²SCAN", "starting_structure": "a calculated one from the Open Quantum Materials Database"}, "values": {"sites": {"Ru": {"isomer_shift_mm_per_s": -0.46, "quadrupole_coupling_mm_per_s": {"from": 0.12, "to": 0.15}, "Vzz_1e21_V_per_m2": {"from": 1.59, "to": 1.91}, "asymmetry": {"from": 0.33, "to": 0.36}, "Vzz_axis": "at right angles to c", "contact_hyperfine_field_T": null}}}, "ground_state": {"method": "r²SCAN", "program": "dft", "energy_above_hull_meV_per_atom": 43, "magnetic_order": "antiferromagnetic"}, "notes_on_the_results": {"notes": ["At Ru, a coarser mesh of k-points changes the quadrupole coupling by 0.02 mm/s.", "At Ru the calculation gives a contact hyperfine field of size 0.0 to 8.7 T.", "By Löwdin's projections, Ru's d orbitals hold 7.54 electrons, and dxy + dx²−y² − (dxz + dyz)/2 − dz² is +0.11, with z along the axis of Vzz. These counts move charge from anions to cations, so they compare only between sites with like neighbours, and to about 0.03 electron. A positive imbalance makes Vzz more positive, but uneven p orbitals, which aren't counted, often outweigh it."]}, "run_times": {"this_property": ["r²SCAN single point with electric field gradients, 2 runs (16 atoms, spin-polarised): 33 s (432 k-points) and 83 s (864 k-points) on 16 vCPUs (AMD EPYC).", "r²SCAN single point (16 atoms, 432 k-points, spin-polarised): 42 s on 16 vCPUs (AMD EPYC).", "Together these used 42 vCPU-minutes."]}}